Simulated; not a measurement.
{"formula": "CsRbCo2Br8", "space_group": "P-1", "property": "orbital make-up of the electronic states", "method": {"name": "r²SCAN+U+rVV10 (U = 2.3 eV on Co), with Löwdin's projections of the states", "program": "our DFT code", "known_error": "In our tests on eleven compounds of Cr to Ni, VASP's U, which acts on other orbitals than our DFT code's, gave the d states 1 to 9 points more of the valence edge, in one made the lowest empty state another band's, and moved the d states' centre up by up to 0.4 eV and the anion's p down by up to 0.6 in the five where those were compared, while another choice of orbitals often changes a share by 10 to 60% of itself."}, "notes": ["Our DFT code projects the states on free atoms' orbitals, made orthogonal by Löwdin's method, and our own script averages over energy, so counts and shares are approximate.", "A shell's centre is the mean energy of the middle 80% of its filled states, over all its element's atoms, and its marks are the means around their 10% and 90% points. Its count includes its share of the bonds, so a formally empty shell has one too.", "Energies are from the valence-band top, and states are counted down to −12 eV, or −17 for Cs 5p, Rb 4p and Br 4p. A shell may have gaps between its marks, so its centre is a mean and needn't be a level. Weight in a distant band can pull a mark far out, and the centre too.", "The U lowers the filled states of the shell that it acts on and raises the empty ones, so these figures depend on its size.", "The shares of the highest filled and the lowest empty state are means over any states that are degenerate with them. Those within 0.3 eV can differ, since a flatter band nearby can outweigh that state.", "The rest of the states lies in shells that aren't named, such as most elements' outer s, or in no orbital, as between the atoms. Most metals' empty p shells aren't projected on, so their neighbours' counts and shares take in part of that weight.", "The empty d shell of Cs isn't projected on, so the other atoms' shares take in part of that weight.", "These states are calculated without spin–orbit coupling, which would split Br 4p, Cs 5p and Rb 4p.", "The remaining notes are on the crystal's structure and ground state.", "In our tests on five chlorides and bromides, the gap in r²SCAN with a U was up to 1.5 eV too narrow.", "r²SCAN+U+rVV10 can choose the wrong magnetic order, or give one to a crystal that really has none.", "With a U, an order of the d orbitals can distort a crystal far more than it really does."], "caution": "The crystal's structure or ground state is in some doubt; see the notes after the results.", "structure": {"cell": {"a": 6.92, "b": 7.172, "c": 10.463, "alpha": 90.52, "beta": 108.64, "gamma": 118.84}, "sites": [["Cs", "1a", 0, 0, 0], ["Rb", "1g", 0, 0.5, 0.5], ["Co", "2i", 0.472, 0.7434, 0.2228], ["Br", "2i", 0.1377, 0.9682, 0.6893], ["Br", "2i", 0.2704, 0.8563, 0.3126], ["Br", "2i", 0.3238, 0.6612, 0.9849], ["Br", "2i", 0.4516, 0.4347, 0.3031]], "relaxed_in": "r²SCAN+U+rVV10 (U = 2.3 eV on Co)", "starting_structure": "a calculated one from the Alexandria database"}, "values": {"filled_shells": {"Cs 5p": {"electrons_per_atom": 6.0, "centre_eV": -6.48, "lower_mark_eV": -6.5, "upper_mark_eV": -6.4}, "Rb 4p": {"electrons_per_atom": 6.0, "centre_eV": -9.23, "lower_mark_eV": -9.3, "upper_mark_eV": -9.2}, "Co 3d": {"electrons_per_atom": 7.1, "centre_eV": -4.22, "lower_mark_eV": -5.7, "upper_mark_eV": -1.1}, "Br 4p": {"electrons_per_atom": 5.5, "centre_eV": -1.34, "lower_mark_eV": -3.0, "upper_mark_eV": -0.3}}, "shares_within_0.3_eV_of_the_valence_band_top_percent": {"Br 4p": 90, "Co 3d": 9, "the rest": 1}, "shares_within_0.3_eV_of_the_conduction_band_bottom_percent": {"Co 3d": 64, "Br 4p": 34, "the rest": 2}, "shares_of_the_highest_filled_state_percent": {"Br 4p": 86, "Co 3d": 13, "the rest": 1}, "shares_of_the_lowest_empty_state_percent": {"Co 3d": 54, "Br 4p": 43, "the rest": 2}}, "ground_state": {"method": "r²SCAN+U+rVV10", "program": "our DFT code", "energy_above_hull_meV_per_atom": 130, "magnetic_order": "antiferromagnetic"}, "notes_on_the_results": {"notes": ["The highest energy at which Cs 5p holds most of the states is −6.41 eV, and the next band begins 0.65 eV above that. The highest energy at which Rb 4p holds most of the states is −9.16 eV, and the next band begins 2.65 eV above that.", "The remaining notes are on the crystal's structure and ground state.", "The crystal's relaxation began in space group R-3 with 12 atoms in the primitive cell, and didn't keep that symmetry.", "The electrons with a U may settle in several states, and this is the lowest that a search found in this cell."]}, "run_times": {"this_property": ["Our DFT code, r²SCAN+U+rVV10 single point with density of states (24 atoms, 36 k-points, 240-point k-mesh for the density of states, spin-polarised): 3.3 min on 16 vCPUs (Intel Xeon)."]}}